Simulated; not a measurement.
{"guest": "Nb", "face": "RhAl(110)", "about": "Nb in place of Al, from the face inwards. That bears on whether it gathers at the face of a growing film of RhAl, or is buried in it. The face was cut from the crystal with a = 2.99 Å, with Al and Rh outermost.", "method": "Plane-wave PAW DFT in VASP 6.6.1, with its usual datasets at 450 eV. rev-vdW-DF2 made the structures, from the proposals of the learned potential PET-MAD. RPBE, BEEF-vdW and r²SCAN+rVV10 are single points on those, with all lengths scaled to each one's own lattice. The face is an ideal one, in a small cell with no other defect, and energies are electronic unless they say otherwise. The slab is Al36Rh36, 10.7 Å thick with its lowest 24 atoms held, in a cell of 0.76 nm² by 24.1 Å. Its k-mesh is 3×3 for structures and 4×4 shifted for energies, which are extrapolated from a Gaussian smearing of 0.2 eV, and have a dipole correction. The slab's runs have no spin, and each state was tested for a magnet from one start in rev-vdW-DF2. Against rev-vdW-DF2's, lengths are +1.1% in RPBE, +0.7% in BEEF-vdW, -0.5% in r²SCAN+rVV10. The guest is counted from solid Nb, and the atom that it replaces from solid Al, which needn't be in equilibrium with this compound.", "search": "One Al atom was replaced in each of 3 of its planes. At each site, PET-MAD relaxed 32 starts up to 1.5 Å off the site, and DFT the lowest one or two that stayed within 2.4 Å of it and left the other atoms on theirs. Any structure in which whole planes of the film had slid was set aside, even if lower, since these values are for the unfaulted film. The guest may be lower between the atoms, on top of the face, or where a neighbour has filled the site, none of which is sought here, and nor is any barrier.", "known_errors": ["Our check against measurements, mostly quoted ones, had only lone atoms in pure metals, with no halogen and only two on a lattice site. It added the interstitials' zero-point energies. For the deepest H's energy against the enthalpy of solution in the bulk, in 14 cases (H), rev-vdW-DF2 was off by a mean 0.11 eV (24% of their mean size), and by 21% in the changes between them, which met our mark. The first figure is 42% in RPBE, 52% in BEEF-vdW and 23% in r²SCAN+rVV10. For the face's state against the deepest, beside the enthalpy of segregation, in 15 cases (C, S, Si and H), rev-vdW-DF2 was off by a mean 0.29 eV (23% of their mean size), and by 56% in the changes between them, which missed our mark. The first figure is 25% in RPBE, 25% in BEEF-vdW and 30% in r²SCAN+rVV10. Those on a lattice site were off by 0.70 eV (50%) and 0.75 eV (79%), against measurements that we had marked beforehand as weak.", "In random samples, the differences between a case's states and tops moved by a mean 0.01 eV (1% of their mean size) and at most 0.10 eV, in 174 cases, with two more k-points each way in rev-vdW-DF2. Lone atoms' formation energies then moved by a mean 0.01 eV (1% of their mean size) and at most 0.14 eV, in 171 cases. The Bader charges' grid wasn't tested.", "Our DFT code, a second code with its own datasets, differed on the energies between states and tops by a mean 0.02 eV (1% of their mean size) and at most 0.14 eV, in 122 cases, and in r²SCAN+rVV10 by a mean 0.02 eV (1% of their mean size) and at most 0.15 eV, in 122 cases. It didn't repeat the formation energies.", "On lattice sites, a larger slab moved those differences in rev-vdW-DF2 by a mean 0.11 eV (13% of their mean size) and at most 0.53 eV, in 18 cases, and the formation energies by a mean 0.09 eV (5% of their mean size) and at most 0.59 eV, in 20 cases.", "Between the atoms, a larger slab moved those differences in rev-vdW-DF2 by a mean 0.08 eV (4% of their mean size) and at most 0.37 eV, in 9 cases, and the formation energies by a mean 0.05 eV (4% of their mean size) and at most 0.20 eV, in 9 cases.", "With three times the starts, on the same potential, 1 of 119 states and 1 of 15 tops were new or over 0.05 eV lower."], "sites": [{"site_under_the_outermost_atoms_Å": 0.0, "the_guest_lies": "in the site", "formation_energy_eV": {"rev-vdW-DF2": 1.51, "RPBE": 1.44, "BEEF-vdW": 1.55, "r²SCAN+rVV10": 1.5, "range": "0.11 eV, 7% of their mean size", "signs": "agree"}, "energy_over_that_at_4.3_Å_eV": {"rev-vdW-DF2": -0.28, "RPBE": -0.3, "BEEF-vdW": -0.3, "r²SCAN+rVV10": -0.44, "range": "0.16 eV, 48% of their mean size", "signs": "agree"}, "in_rev-vdW-DF2": {"move_off_the_site_Å": 0.02, "height_over_the_clean_face's_outermost_atoms_Å": 0.02, "nearest_neighbours_Å": {"Rh": [2.61, 2.61, 2.62, 2.62, 2.69, 2.69], "Al": [3.02, 3.02, 3.06, 3.06]}, "bader_charge_e": 1.16, "largest_move_of_a_film_atom_Å": 0.1, "it_and_its_neighbours_Å": "Nb 0.00 0.00 0.02; Rh 1.48 2.14 -0.19; Rh -1.48 -2.14 -0.19; Rh -2.51 0.72 -0.18; Rh 2.51 -0.72 -0.18; Rh -0.50 1.41 -2.21; Rh 0.50 -1.41 -2.21; Al -1.01 2.84 0.09; Al 1.01 -2.84 0.09; Al -2.00 -0.71 -2.18; Al 2.00 0.71 -2.18"}}, {"site_under_the_outermost_atoms_Å": 2.2, "the_guest_lies": "in the site", "formation_energy_eV": {"rev-vdW-DF2": 1.31, "RPBE": 1.28, "BEEF-vdW": 1.4, "r²SCAN+rVV10": 1.41, "range": "0.13 eV, 10% of their mean size", "signs": "agree"}, "energy_over_that_at_4.3_Å_eV": {"rev-vdW-DF2": -0.48, "RPBE": -0.46, "BEEF-vdW": -0.46, "r²SCAN+rVV10": -0.54, "range": "0.08 eV, 16% of their mean size", "signs": "agree"}, "in_rev-vdW-DF2": {"move_off_the_site_Å": 0.13, "height_over_the_clean_face's_outermost_atoms_Å": -2.06, "nearest_neighbours_Å": {"Rh": [2.5, 2.5, 2.61, 2.61, 2.62, 2.62, 2.73, 2.73], "Al": [3.01, 3.01, 3.04, 3.04]}, "bader_charge_e": 1.34, "largest_move_of_a_film_atom_Å": 0.11, "it_and_its_neighbours_Å": "Nb 0.00 0.00 -2.06; Rh 0.52 -1.45 -0.09; Rh -0.52 1.45 -0.09; Rh -1.49 -2.13 -2.23; Rh 1.49 2.13 -2.23; Rh -2.51 0.71 -2.23; Rh 2.51 -0.71 -2.23; Rh 0.50 -1.42 -4.34; Rh -0.50 1.42 -4.34; Al -1.01 2.84 -2.16; Al 1.01 -2.84 -2.17; Al 2.01 0.71 0.11; Al -2.01 -0.71 0.11"}}, {"site_under_the_outermost_atoms_Å": 4.3, "the_guest_lies": "in the site", "formation_energy_eV": {"rev-vdW-DF2": 1.79, "RPBE": 1.74, "BEEF-vdW": 1.85, "r²SCAN+rVV10": 1.95, "range": "0.21 eV, 11% of their mean size", "signs": "agree"}, "in_rev-vdW-DF2": {"move_off_the_site_Å": 0.06, "height_over_the_clean_face's_outermost_atoms_Å": -4.25, "nearest_neighbours_Å": {"Rh": [2.57, 2.57, 2.61, 2.61, 2.61, 2.61, 2.65, 2.65], "Al": [3.02, 3.02, 3.02, 3.02, 3.05, 3.05]}, "bader_charge_e": 1.34, "largest_move_of_a_film_atom_Å": 0.12, "it_and_its_neighbours_Å": "Nb 0.00 0.00 -4.25; Rh 0.51 -1.43 -2.19; Rh -0.51 1.43 -2.19; Rh 1.50 2.14 -4.31; Rh -1.50 -2.14 -4.31; Rh -2.51 0.72 -4.31; Rh 2.51 -0.72 -4.31; Rh -0.50 1.42 -6.43; Rh 0.50 -1.42 -6.43; Al -1.01 2.84 -4.29; Al 1.01 -2.84 -4.29; Al 2.01 0.71 -2.12; Al -2.01 -0.71 -2.12; Al 2.00 0.71 -6.45; Al -2.00 -0.71 -6.45"}}], "run_times": ["rev-vdW-DF2 single points on a crystal at several volumes in VASP, 3 runs (1 to 2 atoms): 364 to 419 s each on 16 vCPUs (AMD EPYC).", "RPBE single points on a crystal at several volumes in VASP, 3 runs (1 to 2 atoms): 19 to 27 s each on 16 vCPUs (AMD EPYC, Intel Xeon).", "BEEF-vdW single points on a crystal at several volumes in VASP, 3 runs (1 to 2 atoms): 347 to 402 s each on 16 vCPUs (AMD EPYC).", "r²SCAN+rVV10 single points on a crystal at several volumes in VASP, 3 runs (1 to 2 atoms): 96 to 111 s each on 16 vCPUs (AMD EPYC).", "a search with the learned potential PET-MAD, 4 runs (72 atoms): 39 to 47 s each on 16 vCPUs (AMD EPYC, Intel Xeon).", "rev-vdW-DF2 relaxation of a slab in VASP, with the learned potential PET-MAD choosing the steps, 5 runs (72 atoms): 822 to 1,335 s each on 16 vCPUs (AMD EPYC, Intel Xeon).", "rev-vdW-DF2 single point on a slab in VASP, with Bader's charges by critic2, 4 runs (72 atoms): 408 to 625 s each on 16 vCPUs (AMD EPYC, Intel Xeon).", "RPBE, BEEF-vdW and r²SCAN+rVV10 single points on a slab in VASP, 4 runs (72 atoms): 2,286 to 3,728 s each on 16 vCPUs (AMD EPYC, Intel Xeon).", "rev-vdW-DF2 test for spin in VASP, 4 runs (72 atoms): 2,907 to 9,857 s each on 16 vCPUs (AMD EPYC, Intel Xeon)."]}